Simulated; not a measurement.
{"formula": "Sr2TmSbO6", "space_group": "P2_1/c", "property": "Bader charges", "method": {"name": "r²SCAN, with Bader's analysis of the density", "program": "our DFT code", "known_error": "In our tests on ten compounds of lanthanides with 4f in the core, our DFT code's charge on the lanthanide was 0.03 to 0.08 e higher than VASP's, and no other element's differed by more."}, "notes": ["A Bader charge is not an oxidation state: in a salt it's usually smaller, and in an alloy it also counts how the atoms share the space.", "Our own script averages the atoms' charges, and gives any maximum of the density on a bond between two like atoms of a non-metal or metalloid to those atoms.", "The values leave out spin–orbit coupling.", "The remaining notes are on the crystal's structure and ground state.", "Tm is calculated as trivalent, with its 4f electrons held in the core, so their moment and levels are left out. Its PAW file is pslibrary's, regenerated with an added f projector that was set by agreement with VASP.", "Tm's empty 4f level may really lie below the conduction band, and narrow the gap.", "The gap in r²SCAN is usually too narrow, unless a real 4f level lies inside it.", "The ground state's values with spin–orbit coupling are our DFT code's without it, plus the changes that VASP finds in r²SCAN, since our DFT code can't add it with our PAW files that hold 4f electrons in the core."], "caution": "The crystal's structure or ground state is in some doubt; see the notes after the results.", "structure": {"cell": {"a": 5.784, "b": 5.813, "c": 10.011, "beta": 125.12}, "sites": [["Sr", "4e", 0.2569, 0.0285, 0.7505], ["Tm", "2a", 0, 0, 0], ["Sb", "2d", 0.5, 0, 0.5], ["O", "4e", 0.1926, 0.016, 0.2626], ["O", "4e", 0.2664, 0.7059, 0.0363], ["O", "4e", 0.3343, 0.2286, 0.0377]], "relaxed_in": "r²SCAN", "starting_structure": "a calculated one from the Open Quantum Materials Database"}, "values": {"mean_charges_e": {"Sr": 1.62, "Tm": 2.18, "Sb": 3.06, "O": -1.41}, "mean_basin_volumes_Å3": {"Sr": 16.5, "Tm": 11.7, "Sb": 8.7, "O": 14.0}}, "ground_state": {"method": "r²SCAN", "program": "our DFT code", "energy_above_hull_meV_per_atom": 0, "magnetic_order_without_4f_moments": "none"}, "notes_on_the_results": {"notes": ["The remaining notes are on the crystal's structure and ground state.", "Learned potentials relaxed some other structures of this formula and put them higher, and DFT didn't calculate them, so one may still be lower."]}, "run_times": {"this_property": ["Our DFT code, r²SCAN single point with Bader charges (20 atoms, 150 k-points): 14 s on 16 vCPUs (AMD EPYC)."]}}